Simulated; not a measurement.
{"formula": "GeSiO4", "space_group": "P3_121", "property": "point defect", "of": {"defect": "Si on Ge's site"}, "method": {"name": "HSE06 supercell at one k-point, with the atoms held where r²SCAN left them after a search in PBEsol, and corrected for its size", "program": "VASP 6.6.1, with our DFT code for the band gap and the permittivities, and pydefect 0.10.1 for the correction", "known_error": "This sort of defect wasn't checked systematically, but donors' levels deeper than 0.1 eV were 0.3 eV from measured ones on average, and anion vacancies' 0.5 eV."}, "notes": ["Charges from +2 to −2 were calculated, in a supercell of 72 atoms whose images lie 9.9 Å apart. There, at one mean-value k-point, away from Γ, VASP relaxed 13 defect structures with PBEsol, and then, with r²SCAN, the best at each charge that the defect held. A relaxation stops, often at its first step in the second functional, once it is predicted to gain under 4 meV more in the first or 8 meV in the second, and that gain is counted. One that runs out of steps may have up to 50 meV left. The size correction (after Kumagai and Oba) uses a static permittivity of 5.1 to 5.3 by axis.", "An electron that might trap itself beside it wasn't sought.", "The remaining notes are on the crystal's structure and ground state.", "The gap in r²SCAN is typically 20 to 30% too narrow, by our tests."], "caution": "Some of these results are doubtful; see the notes after them.", "structure": {"cell": {"a": 4.95, "c": 11.063}, "sites": [["Ge", "3a", 0.4577, 0, "1/3"], ["Si", "3b", 0.4588, 0, "5/6"], ["O", "6c", 0.1063, 0.7015, 0.2791], ["O", "6c", 0.1254, 0.7195, 0.7867]], "relaxed_in": "r²SCAN", "starting_structure": "an ordered model of a disordered alloy, made by putting other elements into a structure from the Materials Project or the Crystallography Open Database and relaxing it with the learned potential PET-OMat"}, "values": {"stable_charges": null, "transition_levels": null}, "ground_state": {"method": "r²SCAN", "program": "our DFT code", "energy_above_hull_meV_per_atom": 41, "magnetic_order": "none"}, "notes_on_the_results": {"notes": ["VASP then ran HSE06 on two of the defect's structures and on the perfect cell, with the atoms held. Those are the states that were stable in r²SCAN or might become so, and the hybrid hasn't tested any other charge. The valence-band top is the perfect cell's highest level, moved by r²SCAN's step from its k-point to the true top, and the gap of 6.5 eV is HSE06's by our DFT code.", "Its levels in HSE06 aren't settled, since the study in r²SCAN, with self-interaction taken out, traps a hole on it, and the hybrid binds it less than that study does, and by under 0.6 eV if at all, on a structure from that study.", "Counting from the valence-band top, the study from r²SCAN's energies, in the same gap, has (+1/0) at 0.81 eV. That study's energy at a charge of +1 isn't plain r²SCAN's, whose self-interaction tends to spread a carrier. The trapped hole's energy is taken from its orbital, as calculated in the same structure without that carrier. Not all of that study's levels are settled.", "These further numbers aren't settled. By HSE06's own states, at +1 and 0, (+1/0) lies 0.17 eV inside the valence band, and the charge is 0 throughout the gap."]}, "run_times": {"this_property": ["Our DFT code, r²SCAN single point (18 atoms, 50 k-points): 7 s on 4 vCPUs (AMD EPYC).", "Our DFT code, HSE06 single point with band energies (18 atoms, 36 k-points, bands at 1 k-point): 31 s on 16 vCPUs (AMD EPYC).", "Our DFT code, r²SCAN single point with band energies (18 atoms, 108 k-points, bands at 4 k-points): 14 s on 4 vCPUs (AMD EPYC).", "Our DFT code, r²SCAN DFPT Γ-point phonons, permittivity and Born charges with their ground state (18 atoms, 50 k-points, 50-point k-mesh for the density and further k-points of its own for the field's response): 34 s on 16 vCPUs (AMD EPYC).", "pydefect, finite-size charge corrections, 18 runs: 2 to 5 s each on 4 vCPUs, summing to 49 s.", "Its runs, timed or not, include those on the perfect crystal, and the semilocal search for the defect's structures."]}}